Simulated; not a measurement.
{"formula": "Y2Ir3PtGe4", "space_group": "P-4m2", "property": "plasma frequency and Fermi velocity", "method": {"name": "r²SCAN", "program": "The DFT code and BoltzTraP2 26.3.1", "known_error": "In our tests on 28 metals, its plasma frequencies missed the measured ones by 13% in the median and were mostly too high, most of all in the magnets Fe and FeSn, at 1.7 and 2.6 times the measured."}, "notes": ["BoltzTraP2 interpolated the bands from 288 irreducible k-points. The sums over the Fermi surface are at 300 K, without spin–orbit coupling. The plasma frequency is Drude's, unscreened. All electrons are taken to have one mean free path λ, which isn't calculated. Correlations that make electrons heavier are left out."], "values": {"plasma_frequency_eV": 3.92, "rms_fermi_velocity_1e5_m_per_s": 5.59, "resistivity_times_mean_free_path_1e-16_ohm_m2": 18.4, "lowest_plasma_frequency_eV": 2.09, "highest_plasma_frequency_eV": 4.57, "resistivity_times_mean_free_path_along_best_axis_1e-16_ohm_m2": 13.5, "resistivity_times_mean_free_path_along_worst_axis_1e-16_ohm_m2": 65.4}, "structure": {"cell": {"a": 4.169, "c": 10.26}, "sites": [["Y", "2g", 0, 0.5, 0.2579], ["Ir", "1a", 0, 0, 0], ["Ir", "2g", 0, 0.5, 0.6291], ["Pt", "1b", 0.5, 0.5, 0], ["Ge", "1c", 0.5, 0.5, 0.5], ["Ge", "1d", 0, 0, 0.5], ["Ge", "2g", 0, 0.5, 0.8619]], "relaxed_in": "r²SCAN", "starting_structure": "a calculated one from the Alexandria database"}, "ground_state": {"method": "r²SCAN", "program": "dft", "energy_above_hull_meV_per_atom": 34, "magnetic_order": "none"}, "notes_on_the_results": {"notes": ["The plasma frequency is 4.57 eV in the ab plane and 2.09 along c, with a root mean square of 3.92. On their own k-mesh, these sums have 0.34 states per eV and atom at the Fermi level.", "The resistivity times λ is 13.5 × 10⁻¹⁶ Ω m² in the ab plane and 65.4 along c, with a harmonic mean of 18.4."]}, "run_times": {"this_property": ["r²SCAN single point with band energies (10 atoms, 256 k-points, bands at 50 k-points): 26 s on 4 vCPUs (AMD EPYC).", "r²SCAN single point with band energies, 4 runs (10 atoms, 256 k-points): from 19 s (bands at 288 k-points) to 34 s (bands at 126 k-points) on 16 vCPUs, summing to 1.8 min.", "BoltzTraP2, band interpolation and Boltzmann transport, 3 runs (10 atoms, 7 bands): from 5 s (50 irreducible k-points) to 5 s (288 irreducible k-points) on 4 vCPUs (AMD EPYC), summing to 15 s.", "Together these used 32 vCPU-minutes."]}}